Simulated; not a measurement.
{"formula": "Rb4V6O12(TeO6)(TeO3)2", "space_group": "R-3c", "property": "spin–orbit splittings at the band edges", "method": {"name": "r²SCAN with spin–orbit coupling", "program": "dft", "known_error": "In our tests on 11 semiconductors with no atom heavier than tellurium, r²SCAN's split-off energies were typically 5% under the measured ones (in Carrier and Wei, arXiv:cond-mat/0403409), while its gaps are usually too narrow, and its spin splittings have had only one test against measurement (Sakano et al., arXiv:1205.3005)."}, "notes": ["The bands, and so the gap, were made self-consistent with spin–orbit coupling, with no atom moved.", "The crystal has an inversion, which with time reversal keeps every level twofold, so no band's spins are split.", "The remaining notes are on the crystal's structure and ground state.", "In a chromate or an alkali metal's vanadate, the gap in r²SCAN can be too wide, as four were by 15 to 23% in our tests."], "values": {"r²SCAN_gap_without_the_coupling_eV": 3.07, "r²SCAN_gap_with_the_coupling_eV": 3.08, "valence_top_at": "Γ", "conduction_bottom_at": "Γ", "valence_spin_splitting_meV": 0, "valence_spin_splitting_coefficient_α_eV_Å": 0, "conduction_spin_splitting_meV": 0, "conduction_spin_splitting_coefficient_α_eV_Å": 0}, "structure": {"cell": {"a": 9.734, "c": 44.521}, "sites": [["Rb", "6b", 0, 0, 0], ["Rb", "18e", 0.4049, 0, 0.25], ["V", "36f", 0.0242, 0.299, 0.7957], ["Te", "6a", 0, 0, 0.25], ["Te", "12c", 0, 0, 0.1508], ["O", "36f", 0.0098, 0.1636, 0.3749], ["O", "36f", 0.0158, 0.2507, 0.6693], ["O", "36f", 0.0493, 0.2475, 0.4476], ["O", "36f", 0.0902, 0.1836, 0.2753]], "relaxed_in": "r²SCAN", "starting_structure": "a measured one from the Crystallography Open Database"}, "ground_state": {"method": "r²SCAN", "program": "dft", "energy_above_hull_meV_per_atom": 0, "magnetic_order": "none"}, "notes_on_the_results": {"notes": ["Without the coupling, neither edge is a threefold level that lies clear of the other bands, so no split-off energy is given."]}, "run_times": {"this_property": ["r²SCAN+SOC single point with band energies (74 atoms, 16 k-points, with a search for the band edges over many further k-points): 71 s on 16 vCPUs (AMD EPYC)."]}}